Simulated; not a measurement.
{"formula": "Ba4OSe3", "space_group": "Pmm2", "property": "infrared spectrum", "method": {"name": "r²SCAN+rVV10, from the harmonic vibrations at Γ and the Born charges, with the response to a field in r²SCAN", "program": "dft", "known_error": "In our tests of r²SCAN on 200 measured infrared and Raman lines of 41 crystals, half of the frequencies were within 1.6% and nine in ten within 7%, soft ones worst, but no intensity was compared with a measurement."}, "notes": ["By symmetry, the optical modes are 2A2, seen in Raman spectra alone; and 7A1 + 5B1 + 7B2, seen in both Raman and infrared spectra.", "Only a few kinds of bond are examined in naming a mode's motion, so it may also stretch others.", "The lines are at their harmonic, transverse frequencies, and a negative one is imaginary. Stability away from Γ wasn't calculated. Intensities are areas, averaged over directions and for a mole of the formula as it's written. A relative one has the largest as 100, and is null where symmetry forbids the line. Brackets give the direction of the field that is absorbed. Only the main shares of the kinetic energy are given.", "The remaining notes are on the crystal's structure and ground state.", "The gap in r²SCAN+rVV10 is typically 20 to 30% too narrow, by our tests."], "caution": "Some of these results are doubtful; see the notes after them.", "values": {"infrared_active_lines": 19, "strongest_line_cm-1": null, "as_calculated_for_the_unstable_structure": {"strongest_line_cm-1": null, "its_intensity_km_per_mol": null, "total_intensity_km_per_mol": 2562, "highest_polar_longitudinal_frequency_cm-1": 329, "lines": [{"frequency_cm-1": -99, "symmetry": "B1 (∥ a)", "relative_intensity": 100, "raman_active": true, "kinetic_energy": "O 80%, Ba 19%"}, {"frequency_cm-1": 25, "symmetry": "A2", "relative_intensity": null, "raman_active": true, "kinetic_energy": "Ba 100%"}, {"frequency_cm-1": 44, "symmetry": "B2 (∥ b)", "relative_intensity": 26, "raman_active": true, "kinetic_energy": "Ba 81%, Se 15%"}, {"frequency_cm-1": 58, "symmetry": "B2 (∥ b)", "relative_intensity": 25, "raman_active": true, "kinetic_energy": "Se 47%, Ba 45%"}, {"frequency_cm-1": 58, "symmetry": "B1 (∥ a)", "relative_intensity": 3, "raman_active": true, "kinetic_energy": "Ba 54%, Se 40%"}, {"frequency_cm-1": 65, "symmetry": "A1 (∥ c)", "relative_intensity": 0, "raman_active": true, "kinetic_energy": "Ba 79%, Se 19%"}, {"frequency_cm-1": 78, "symmetry": "B2 (∥ b)", "relative_intensity": 33, "raman_active": true, "kinetic_energy": "Se 70%, Ba 18%"}, {"frequency_cm-1": 88, "symmetry": "B1 (∥ a)", "relative_intensity": 5, "raman_active": true, "kinetic_energy": "Se 57%, Ba 38%"}, {"frequency_cm-1": 96, "symmetry": "A1 (∥ c)", "relative_intensity": 4, "raman_active": true, "kinetic_energy": "Ba 92%"}, {"frequency_cm-1": 101, "symmetry": "B1 (∥ a)", "relative_intensity": 2, "raman_active": true, "kinetic_energy": "Ba 79%"}, {"frequency_cm-1": 101, "symmetry": "A1 (∥ c)", "relative_intensity": 15, "raman_active": true, "kinetic_energy": "Ba 53%, Se 46%"}, {"frequency_cm-1": 117, "symmetry": "B2 (∥ b)", "relative_intensity": 0, "raman_active": true, "kinetic_energy": "Ba 68%, Se 30%"}, {"frequency_cm-1": 123, "symmetry": "A1 (∥ c)", "relative_intensity": 47, "raman_active": true, "kinetic_energy": "Ba 52%, Se 48%"}, {"frequency_cm-1": 126, "symmetry": "B2 (∥ b)", "relative_intensity": 5, "raman_active": true, "kinetic_energy": "Ba 66%, Se 29%"}, {"frequency_cm-1": 129, "symmetry": "A1 (∥ c)", "relative_intensity": 0, "raman_active": true, "kinetic_energy": "Se 57%, Ba 43%"}, {"frequency_cm-1": 129, "symmetry": "A2", "relative_intensity": null, "raman_active": true, "kinetic_energy": "Se 100%"}, {"frequency_cm-1": 148, "symmetry": "B1 (∥ a)", "relative_intensity": 44, "raman_active": true, "kinetic_energy": "Se 57%, Ba 43%"}, {"frequency_cm-1": 149, "symmetry": "B2 (∥ b)", "relative_intensity": 32, "raman_active": true, "kinetic_energy": "Se 61%, Ba 37%"}, {"frequency_cm-1": 158, "symmetry": "A1 (∥ c)", "relative_intensity": 2, "raman_active": true, "kinetic_energy": "Se 92%"}, {"frequency_cm-1": 196, "symmetry": "B2 (∥ b)", "relative_intensity": 39, "raman_active": true, "kinetic_energy": "O 66%, Se 18%, Ba 16%"}, {"frequency_cm-1": 289, "symmetry": "A1 (∥ c)", "relative_intensity": 90, "raman_active": true, "kinetic_energy": "O 95%", "motion": "stretches Ba–O"}]}}, "structure": {"cell": {"a": 4.442, "b": 9.029, "c": 6.563}, "sites": [["Ba", "1a", 0, 0, 0], ["Ba", "1b", 0, 0.5, 0.0693], ["Ba", "2h", 0.5, 0.2184, 0.5637], ["O", "1a", 0, 0, 0.6225], ["Se", "1b", 0, 0.5, 0.5705], ["Se", "2h", 0.5, 0.2449, 0.0714]], "relaxed_in": "r²SCAN+rVV10", "starting_structure": "a calculated one from the Open Quantum Materials Database"}, "ground_state": {"method": "r²SCAN+rVV10", "program": "dft", "energy_above_hull_meV_per_atom": 119, "magnetic_order": "none"}, "notes_on_the_results": {"notes": ["The mode at 99i cm⁻¹ would give the strongest line if its frequency were real. The second strongest line, at 289 cm⁻¹, is 90% as strong as the strongest, so a small error could make them change places. No line or strength counts as a value, since the structure is unstable.", "The Born charges, as means over directions and each element's atoms, are 2.53 for Ba, −2.71 for O and −2.47 for Se.", "An imaginary frequency means that in r²SCAN+rVV10 the crystal would distort along that vibration. Moving the atoms along the vibration at 99i cm⁻¹ would lower the space group to Pm.", "The remaining notes are on the crystal's structure and ground state.", "The crystal's relaxation began in space group Pm with 8 atoms in the primitive cell, and ended within 0.03 Å of the higher symmetry of space group Pmm2."]}, "run_times": {"this_property": ["r²SCAN+rVV10 finite-difference Γ-point phonons with their ground state (8 atoms, 60 k-points): 18 min on 16 vCPUs (Intel Xeon).", "r²SCAN DFPT permittivity and Born charges with their ground state (8 atoms, 60 k-points, 240-point k-mesh for the field's response in a reduced basis, 576-point k-mesh for the sum of the electric susceptibility): 2.9 min on 16 vCPUs (Intel Xeon).", "Together these used 5.6 vCPU-hours."]}}